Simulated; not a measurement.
{"formula": "Ba2AgAl", "space_group": "R3m", "property": "Bader charges", "method": {"name": "r²SCAN+rVV10, with Bader's analysis of the density", "program": "our DFT code", "known_error": "In our tests on over 100 crystals, our DFT code's and VASP's mean charges of an element differed by 0.01 e in the median, and by about 0.3 e at most, in perchlorates, where our DFT code's match a calculation with all the electrons."}, "notes": ["A Bader charge is not an oxidation state: in a salt it's usually smaller, and in an alloy it also counts how the atoms share the space.", "Our own script averages the atoms' charges, and gives any maximum of the density on a bond between two like atoms of a non-metal or metalloid to those atoms.", "The remaining notes are on the crystal's structure and ground state.", "r²SCAN+rVV10 can give a metal moments that are too large, or that the real one lacks, and can choose the wrong order."], "caution": "Some of these results are doubtful; see the notes after them.", "structure": {"cell": {"a": 4.755, "c": 24.969}, "sites": [["Ba", "3a", 0, 0, 0], ["Ba", "3a", 0, 0, 0.1714], ["Ag", "3a", 0, 0, 0.4188], ["Al", "3a", 0, 0, 0.7524]], "relaxed_in": "r²SCAN+rVV10", "starting_structure": "a calculated one from the Alexandria database"}, "values": {"mean_charges_e": null}, "ground_state": {"method": "r²SCAN+rVV10", "program": "our DFT code", "energy_above_hull_meV_per_atom": 66, "magnetic_order": "ferromagnetic", "kind_of_order_is_decided_in_this_method": false}, "notes_on_the_results": {"notes": ["A run for this analysis departs from the ground state's: a moment differs by 0.19 μB. So one of the two isn't converged, or they are in different states. For that reason its figures, which follow, don't count as the crystal's values.", "Bader charges, in e, as each element's mean: Ba +0.87, Ag −1.34 and Al −0.41.", "The atoms' regions have mean volumes, in Å³, of: Ba 47.0, Ag 34.4 and Al 34.5.", "The remaining notes are on the crystal's structure and ground state.", "The magnetic order is undecided, since no order with opposed spins was tried."]}, "run_times": {"this_property": ["Our DFT code, r²SCAN+rVV10 single point with Bader charges, 2 runs (4 atoms, 1,372 k-points, spin-polarised): 83 s to 1.7 min each on 16 vCPUs (AMD EPYC)."]}}